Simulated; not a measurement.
{"formula": "IrAsS", "space_group": "Pca2_1", "property": "second-order optical susceptibility", "method": {"name": "r²SCAN perturbation theory to third order, for the electrons at low frequency with the ions held", "program": "The DFT code, with our own scripts for the figures over directions", "known_error": "In our tests on 17 crystals with gaps over 1.5 eV in r²SCAN, a main entry was typically 15% from the one measured with infrared light and at worst 3 times it, in NaNO₂, and small entries were far rougher."}, "notes": ["The response has local fields but no excitons, and keeps r²SCAN's own gap, which is about 1.7 eV on its k-mesh, though a mesh can miss the band edges.", "d is half of χ⁽²⁾, in Voigt's notation with x, y and z along a, b and c. Symmetry, and Kleinman's at low frequency, gives the entries that aren't listed, and all change sign in the inverted crystal.", "A powder's d is Kurtz and Perry's root mean square over orientations, which ignores phase matching. The largest d is a size, without its sign.", "The values leave out spin–orbit coupling.", "The remaining notes are on the crystal's structure and ground state.", "The gap in r²SCAN is typically 20 to 30% too narrow, by our tests."], "values": {"powder_d_pm_per_V": 4.88, "largest_d_with_pump_and_harmonic_polarised_alike_pm_per_V": 8.28, "light_polarised_for_that_d": "at θ = 48° from z and φ = 90° from x", "d_pm_per_V": {"d32": -6.2, "d33": -4.72, "d31": -0.01}, "refractive_indices_for_light_polarised": {"along a": 3.698, "along b": 3.686, "along c": 3.711}, "miller_ratio_pm_per_V": 0.002}, "structure": {"cell": {"a": 5.811, "b": 5.815, "c": 5.807}, "sites": [["Ir", "4a", 0.0015, 0.2459, 0], ["As", "4a", 0.1167, 0.6336, 0.1162], ["S", "4a", 0.1129, 0.1355, 0.3871]], "relaxed_in": "r²SCAN", "starting_structure": "a calculated one from the Open Quantum Materials Database"}, "ground_state": {"method": "r²SCAN", "program": "dft", "energy_above_hull_meV_per_atom": 0, "magnetic_order": "none"}, "notes_on_the_results": {"notes": ["Miller's ratio is the powder's d over the cube of the mean linear susceptibility. The run bounds its own numerical error at 0.05 pm/V in an entry of d."]}, "run_times": {"this_property": ["r²SCAN DFPT Raman tensors and χ⁽²⁾ with their ground state (12 atoms, 4×4×4 k-mesh, 6×6×6 k-mesh for the density and further k-points of its own for the field's response): 77 s on 16 vCPUs (AMD EPYC)."]}}